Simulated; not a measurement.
{"formula": "NiPd3Cu12", "space_group": "P4/mmm", "property": "electric field gradients and quadrupole couplings", "method": {"name": "r²SCAN", "program": "dft", "known_error": "In our tests on 74 crystals, 83 quadrupole couplings of various elements lay typically 10% from the measured ones, and within 25% four times in five, though small ones can be far off."}, "notes": ["The gradients are for atoms at rest. Vzz is the tensor's principal value of largest size. A coupling is the size of eQVzz/h, for the isotope's tabulated quadrupole moment Q (Stone, IAEA, INDC(NDS)-0833, 2021). A site's number counts its element's sites in the structure's order."], "values": {"sites": {"Ni": {"Vzz_1e21_V_per_m2": null}, "Pd1": {"Vzz_1e21_V_per_m2": null}, "Pd2": {"Vzz_1e21_V_per_m2": null}, "Cu1": {"Vzz_1e21_V_per_m2": 1.53, "asymmetry": 0.0, "Vzz_axis": "along c", "isotope": "63Cu", "quadrupole_coupling_size_MHz": 8.16, "highest_NQR_line_MHz": 4.08}, "Cu2": {"Vzz_1e21_V_per_m2": 2.85, "asymmetry": 0.0, "Vzz_axis": "along c", "isotope": "63Cu", "quadrupole_coupling_size_MHz": 15.2, "highest_NQR_line_MHz": 7.58}, "Cu3": {"Vzz_1e21_V_per_m2": 2.82, "asymmetry": 0.0, "Vzz_axis": "along c", "isotope": "63Cu", "quadrupole_coupling_size_MHz": 15.0, "highest_NQR_line_MHz": 7.51}, "Cu4": {"Vzz_1e21_V_per_m2": 2.05, "asymmetry": 0.01, "Vzz_axis": "at right angles to c", "isotope": "63Cu", "quadrupole_coupling_size_MHz": 10.9, "highest_NQR_line_MHz": 5.46}, "Cu5": {"Vzz_1e21_V_per_m2": 2.76, "asymmetry": 0.02, "Vzz_axis": "at right angles to c", "isotope": "63Cu", "quadrupole_coupling_size_MHz": 14.7, "highest_NQR_line_MHz": 7.35}}}, "structure": {"cell": {"a": 3.65, "c": 14.5}, "sites": [["Ni", "1a", 0, 0, 0], ["Pd", "1b", 0, 0, 0.5], ["Pd", "2g", 0, 0, 0.2448], ["Cu", "1c", 0.5, 0.5, 0], ["Cu", "1d", 0.5, 0.5, 0.5], ["Cu", "2h", 0.5, 0.5, 0.2445], ["Cu", "4i", 0, 0.5, 0.1169], ["Cu", "4i", 0, 0.5, 0.3723]], "relaxed_in": "r²SCAN", "starting_structure": "a calculated one from the Alexandria database"}, "ground_state": {"method": "r²SCAN", "program": "dft", "energy_above_hull_meV_per_atom": 13, "magnetic_order": "none"}, "notes_on_the_results": {"notes": ["In 10²¹ V/m², Vzz comes out as −0.29 (asymmetry 0.00) at Ni, +0.01 (asymmetry 0.00) at Pd1 and −0.17 (asymmetry 0.00) at Pd2. That isn't given as a value, since it changes much with the k-points.", "By Löwdin's projections, Cu2's d orbitals hold 9.80 electrons, and dxy + dx²−y² − (dxz + dyz)/2 − dz² is 0.00, with z along the axis of Vzz; Cu3's d orbitals hold 9.80 electrons, and dxy + dx²−y² − (dxz + dyz)/2 − dz² is 0.00, with z along the axis of Vzz; Cu5's d orbitals hold 9.80 electrons, and dxy + dx²−y² − (dxz + dyz)/2 − dz² is 0.00, with z along the axis of Vzz. These counts move charge from anions to cations, so they compare only between sites with like neighbours, and to about 0.03 electron. A positive imbalance makes Vzz more positive, but uneven p orbitals, which aren't counted, often outweigh it."]}, "run_times": {"this_property": ["r²SCAN single point with electric field gradients (16 atoms, 972 k-points): 51 s on 16 vCPUs (Intel Xeon).", "r²SCAN single point with electric field gradients (16 atoms, 484 k-points): 76 s on 4 vCPUs (Intel Xeon).", "r²SCAN single point (16 atoms, 1,176 k-points): 74 s on 16 vCPUs (Intel Xeon).", "Together these used 38 vCPU-minutes."]}}